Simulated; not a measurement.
{"formula": "AgInSe2", "space_group": "P3m1", "property": "electric field gradients and quadrupole couplings", "method": {"name": "r²SCAN+rVV10", "program": "dft", "known_error": "In our tests on 74 crystals, 83 quadrupole couplings of various elements lay typically 10% from the measured ones, and within 25% four times in five, though small ones can be far off."}, "notes": ["The gradients are for atoms at rest. Vzz is the tensor's principal value of largest size. A coupling is the size of eQVzz/h, for the isotope's tabulated quadrupole moment Q (Stone, IAEA, INDC(NDS)-0833, 2021). A site's number counts its element's sites in the structure's order.", "Spin–orbit coupling is left out, which can move the gradients at and beside In. In our tests it moved some heavy elements' by next to nothing, and Bi's in Bi₂Se₃ by over half.", "The remaining notes are on the crystal's structure and ground state.", "r²SCAN+rVV10 puts Cu's and Ag's filled d levels too high, so such a compound's gap is typically 0.6 to 1.1 eV too narrow, and can close."], "caution": "Some of these results are doubtful; see the notes after them.", "values": {"sites": {"Ag": {"Vzz_1e21_V_per_m2": 8.82, "asymmetry": 0.0}, "In": {"Vzz_1e21_V_per_m2": -11.3, "asymmetry": 0.0, "Vzz_axis": "along c (towards a neighbouring Se)", "isotope": "115In", "quadrupole_coupling_size_MHz": 212, "highest_NQR_line_MHz": 35.3}, "Se1": {"Vzz_1e21_V_per_m2": -12.8, "asymmetry": 0.0}, "Se2": {"Vzz_1e21_V_per_m2": 24.3, "asymmetry": 0.0}}}, "structure": {"cell": {"a": 4.288, "c": 7.001}, "sites": [["Ag", "1a", 0, 0, 0], ["In", "1b", "1/3", "2/3", 0.4533], ["Se", "1a", 0, 0, 0.6114], ["Se", "1b", "1/3", "2/3", 0.0952]], "relaxed_in": "r²SCAN+rVV10", "starting_structure": "a calculated one from the Alexandria database"}, "ground_state": {"method": "r²SCAN+rVV10", "program": "dft", "energy_above_hull_meV_per_atom": 94, "magnetic_order": "none"}, "notes_on_the_results": {"notes": ["By Löwdin's projections, In's p orbital along the axis of Vzz holds 0.54 electrons, and the two across it 0.49 each on average. These counts move charge from anions to cations, so they compare only between sites with like neighbours, and to about 0.03 electron. In our tests an imbalance of under 0.2 electron followed the gradient poorly.", "At Ag, Se1 and Se2, a coarser mesh of k-points may change the gradient by up to a quarter, or by 0.04 × 10²¹ V/m² where it is small.", "The remaining notes are on the crystal's structure and ground state.", "The crystal lies 94 meV per atom above another structure of this formula, a measured one (COD 1509409) in space group I-42d."]}, "run_times": {"this_property": ["r²SCAN+rVV10 single point with electric field gradients, 2 runs (4 atoms): 15 s (4,356 k-points) and 32 s (10,800 k-points) on 16 vCPUs (AMD EPYC).", "r²SCAN+rVV10 single point (4 atoms, 2,304 k-points): 40 s on 4 vCPUs (AMD EPYC).", "Together these used 15 vCPU-minutes."]}}